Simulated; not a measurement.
{"formula": "RbH2PO4", "space_group": "Fdd2", "property": "dielectric response", "method": {"name": "r²SCAN perturbation theory, at 0 K", "program": "dft"}, "notes": ["Any group that turns in the real crystal, and would add to the static permittivity, is held here in one orientation.", "The indices and the reflectance, at normal incidence, hold well below the gap and above the vibrations, and the polarisability is by Clausius and Mossotti's relation. A single permittivity is a mean over directions, and the single index and the reflectance follow from the mean electronic permittivity. The principal indices are listed lowest first, and the birefringence is their spread.", "Tensors have x along a and y in the plane of a and b, and a Born tensor is that of the atom at its site's listed position, with a row for each direction of the field. An element's sites are numbered in the structure's order.", "The listed frequencies are harmonic, at Γ and transverse, with each degenerate set given once. Stability away from Γ wasn't calculated.", "The static permittivity is for a cell that keeps its shape, so it leaves out any part from a piezoelectric strain.", "The remaining notes are on the crystal's structure and ground state.", "The gap in r²SCAN is typically 20 to 30% too narrow, by our tests."], "caution": "Some of these results are doubtful; see the notes after them.", "structure": {"cell": {"a": 10.739, "b": 10.878, "c": 7.285}, "sites": [["Rb", "8a", 0, 0, 0], ["H", "16b", 0.0708, 0.2095, 0.6346], ["P", "8a", 0, 0, 0.5187], ["O", "16b", 0.0289, 0.3856, 0.1287], ["O", "16b", 0.1138, 0.0288, 0.3873]], "relaxed_in": "r²SCAN", "starting_structure": "a calculated one from the Materials Project"}, "values": {"static_permittivity": 5.82, "electronic_permittivity": 2.24, "ionic_permittivity": 3.59, "refractive_index": 1.5, "principal_refractive_indices": [1.478, 1.498, 1.511], "birefringence": 0.033, "reflectance_below_the_gap": 0.039, "electronic_polarisability_Å3_per_formula_unit": 7.42, "static_permittivity_tensor": [[6.63, 0, 0], [0, 6.2, 0], [0, 0, 4.65]], "electronic_permittivity_tensor": [[2.24, 0, 0], [0, 2.28, 0], [0, 0, 2.18]], "born_charges_e": [{"site": "Rb", "mean": 1.24, "tensor": [[1.18, 0.02, 0], [0.06, 1.17, 0], [0, 0, 1.37]]}, {"site": "H", "mean": 0.87, "tensor": [[1.15, 0.87, 0.09], [0.85, 1.16, 0.09], [0.31, 0.32, 0.31]]}, {"site": "P", "mean": 3.12, "tensor": [[3.06, 0.3, 0], [-0.52, 3.15, 0], [0, 0, 3.16]]}, {"site": "O1", "mean": -1.56, "tensor": [[-1.36, -0.3, 0.03], [-0.07, -2.0, 0.43], [0.04, 0.54, -1.31]]}, {"site": "O2", "mean": -1.5, "tensor": [[-1.9, 0.24, 0.57], [0.43, -1.32, -0.01], [0.63, -0.07, -1.26]]}], "infrared_active_frequencies_cm-1": [76, 78, 84, 85, 100, 107, 123, 157, 189, 207, 245, 258, 353, 388, 478, 500, 514, 524, 566, 898, 927, 943, 985, 1053, 1054, 1055, 1119, 1133, 1298, 1318, 1327, 2464, 2467, 2469], "permittivity_that_each_adds": [0.01, 0.01, 0.42, 0.25, 0.33, 0.19, 0.43, 0.01, 0.07, 0.38, 0.15, 0.38, 0.05, 0.0, 0.16, 0.04, 0.01, 0.09, 0.0, 0.01, 0.06, 0.0, 0.04, 0.07, 0.02, 0.01, 0.12, 0.0, 0.01, 0.01, 0.02, 0.1, 0.1, 0.01], "other_optical_frequencies_cm-1": [81, 126, 197, 353, 462, 554, 860, 1019, 1086, 1304, 2629], "highest_polar_longitudinal_frequency_cm-1": 2632}, "measured": ["Measured on RbH2PO4 (I-42d): refractive index 1.5284 (at 347.2 nm, in the basal plane, 298 K).", "Measured on RbH2PO4 (I-42d): refractive index 1.5053 (at 589.3 nm, in the basal plane, 298 K).", "Measured on RbH2PO4 (I-42d): refractive index 1.4857 (at 435.8 nm, along c, 298 K).", "Measured on RbH2PO4 (tetragonal, I-42d): static permittivity 35 (in the basal plane, 298 K, small-signal).", "Measured on RbH2PO4 (I-42d): static permittivity 42 (single crystal, along a, clamped)."], "ground_state": {"method": "r²SCAN", "program": "dft", "energy_above_hull_meV_per_atom": 0, "magnetic_order": "none"}, "notes_on_the_results": {"notes": ["Of the 3.59 that the ions add to the mean permittivity, 0.43 comes from the vibration at 123 cm⁻¹ (kinetic energy 53% Rb, 33% O and 14% P), 0.42 from that at 84 cm⁻¹ (50% O, 36% Rb and 13% P) and 0.38 from that at 207 cm⁻¹ (84% O and 13% P). The polar vibrations' mean frequency, weighted by what each adds and taken over inverse squares, is 135 cm⁻¹.", "The lowest optical vibration's kinetic energy is 97% Rb, and the highest one's 93% H.", "A proton lies in a short hydrogen bond, which harmonic vibrations describe poorly."], "on_the_method": {"known_error": "In our tests against measurements, in r²SCAN, electronic permittivities of main-group and closed-shell compounds were typically 4% too high (65 crystals), and static ones under 20 were 4% off (85, mostly measured at room temperature), but no tested crystal was molecular or hydrogen-bonded."}}, "run_times": {"this_property": ["r²SCAN DFPT Γ-point phonons, permittivity and Born charges with their ground state (16 atoms, 45 k-points, further k-points of its own for the field's response): 23 s on 16 vCPUs (AMD EPYC)."]}}